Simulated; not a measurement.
{"formula": "NaAsSe2", "space_group": "Pbca", "property": "the band gap in LAK, TASK, mTASK or HLE17, semilocal stand-ins for a hybrid", "method": {"name": "a meta-GGA made for gaps, starting from the crystal as relaxed in r²SCAN+rVV10", "program": "VASP 6.6.1", "settings": {"functional": "TASK"}, "run_in": "TASK", "in_general": "Each meta-GGA is self-consistent on the ground state's structure and magnetic order, without spin–orbit coupling. Against measured gaps, our mean signed errors for s–p semiconductors and for insulators over 4.5 eV were: TASK +0.1 and −0.5 eV, mTASK +0.4 and +0.5, LAK −0.2 and −2.4, HLE17 −0.3 and −1.7, and r²SCAN −0.6 and −2.5. All were low for oxides with empty d shells, and TASK averaged −0.7 in oxides and fluorides. VASP gives the levels, and our own scripts find the band edges. Any check in GPAW calls Libxc through a wrapper of our own for LAK and HLE17, and makes some of its PAW files afresh.", "caveats": ["Where Na or a heavier alkali is a main cation, and any other metal is Bi or of groups 1 and 2, TASK can make a gap far too wide."]}, "notes": ["Where Na or a heavier alkali is a main cation, and any other metal is Bi or of groups 1 and 2, TASK can make a gap far too wide. TASK gives CsK₂Sb 2.9 eV, for a measured 1.2 (as quoted by Aryal et al., 2025). In our 19 such crystals to which r²SCAN gives under 3.5 eV, TASK lay 1.1 eV over HSE06 on average, though HSE06 may itself be too low."], "structure": {"cell": {"a": 5.81, "b": 24.042, "c": 11.817}, "sites": [["Na", "8c", 0.2171, 0.2509, 0.1239], ["Na", "8c", 0.2384, 0.4985, 0.6248], ["As", "8c", 0.2083, 0.6089, 0.8548], ["As", "8c", 0.242, 0.142, 0.3547], ["Se", "8c", 0.1643, 0.1253, 0.1518], ["Se", "8c", 0.2168, 0.238, 0.3737], ["Se", "8c", 0.2147, 0.1249, 0.6517], ["Se", "8c", 0.2384, 0.513, 0.8745]], "relaxed_in": "r²SCAN+rVV10", "starting_structure": "a measured one from the Crystallography Open Database"}, "values": {"band_gap_in_TASK_in_eV": 1.67, "excess_of_the_least_direct_gap_over_the_band_gap_in_TASK_in_eV": 0}, "notes_on_the_results": {"notes": ["Band gap in TASK, by VASP, on the structure that r²SCAN+rVV10 gave: 1.67 eV, direct, at Γ.", "Band gap in r²SCAN+rVV10 itself, by our DFT code in the ground state: 1.26 eV, direct, at Γ."]}, "run_times": {"this_calculation": ["VASP, TASK ground state and band-edge search (64 atoms, 8 k-points): 42 min on 60 vCPUs (AMD EPYC)."]}}